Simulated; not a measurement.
{"formula": "C17H13NO4", "space_group": "P2_1", "property": "Bader charges", "method": {"name": "r²SCAN+rVV10, with Bader's analysis of the density", "program": "our DFT code", "known_error": "In our tests on over 100 crystals, our DFT code's and VASP's mean charges of an element differed by 0.01 e in the median, and by about 0.3 e at most, in perchlorates, where our DFT code's match a calculation with all the electrons."}, "notes": ["Sites are numbered by element in the order of the structure's list, and are given only where an element's atoms differ by 0.05 e or more.", "A Bader charge is not an oxidation state: in a salt it's usually smaller, and in an alloy it also counts how the atoms share the space.", "Our own script averages the atoms' charges, and gives any maximum of the density on a bond between two like atoms of a non-metal or metalloid to those atoms.", "The remaining notes are on the crystal's structure and ground state.", "In a crystal of molecules, the gap in r²SCAN+rVV10 was typically 35 to 45% narrower than by G₀W₀ in our tests."], "values": {"mean_charges_e": {"C": 0.24, "H": 0.17, "O": -1.25, "N": -1.39}, "charges_of_unlike_sites_e": {"C1": -0.03, "C2": -0.04, "C3": 1.72, "C4": -0.04, "C5": -0.02, "C6": 0.0, "C7": -0.02, "C8": 0.01, "C9": -0.04, "C10": -0.03, "C11": -0.03, "C12": 0.02, "C13": -0.04, "C14": 0.41, "C15": -0.03, "C16": 0.58, "C17": 1.7, "H1": 0.05, "H2": 0.13, "H3": 0.08, "H4": 0.11, "H5": 0.11, "H6": 0.66, "H7": 0.07, "H8": 0.09, "H9": 0.15, "H10": 0.56, "H11": 0.08, "H12": 0.1, "H13": 0.07}, "mean_basin_volumes_Å3": {"C": 10.2, "H": 5.6, "O": 17.0, "N": 13.0}}, "structure": {"cell": {"a": 5.729, "b": 7.771, "c": 14.773, "beta": 93.73}, "sites": [["C", "2a", 0.0329, 0, 0.108], ["C", "2a", 0.0358, 0.0113, 0.0147], ["C", "2a", 0.0462, 0.4709, 0.3114], ["C", "2a", 0.0524, 0.9917, 0.3118], ["C", "2a", 0.075, 0.9914, 0.4054], ["C", "2a", 0.2122, 0.0763, 0.1636], ["C", "2a", 0.2163, 0.0962, 0.973], ["C", "2a", 0.2214, 0.0724, 0.2615], ["C", "2a", 0.2465, 0.5667, 0.3571], ["C", "2a", 0.2647, 0.072, 0.4526], ["C", "2a", 0.3961, 0.1702, 0.0256], ["C", "2a", 0.395, 0.1618, 0.1208], ["C", "2a", 0.4153, 0.6588, 0.3212], ["C", "2a", 0.4109, 0.1536, 0.3103], ["C", "2a", 0.4323, 0.1541, 0.4054], ["C", "2a", 0.4246, 0.7409, 0.8248], ["C", "2a", 0.4616, 0.6951, 0.225], ["H", "2a", 0.0533, 0.4252, 0.5564], ["H", "2a", 0.0947, 0.4262, 0.7227], ["H", "2a", 0.1054, 0.4531, 0.0271], ["H", "2a", 0.1082, 0.4313, 0.8625], ["H", "2a", 0.2132, 0.1057, 0.8998], ["H", "2a", 0.1985, 0.547, 0.1862], ["H", "2a", 0.2462, 0.5618, 0.4305], ["H", "2a", 0.277, 0.067, 0.5259], ["H", "2a", 0.2821, 0.8101, 0.8531], ["H", "2a", 0.2843, 0.8032, 0.6971], ["H", "2a", 0.4193, 0.7194, 0.5605], ["H", "2a", 0.4624, 0.7355, 1.0056], ["H", "2a", 0.5409, 0.7243, 0.3674], ["O", "2a", 0.0269, 0.4557, 0.2256], ["O", "2a", 0.0973, 0.9078, 0.6371], ["O", "2a", 0.333, 0.6222, 0.1595], ["O", "2a", 0.3786, 0.2935, 0.7905], ["N", "2a", 0.4205, 0.7362, 0.7361]], "relaxed_in": "r²SCAN+rVV10", "starting_structure": "a measured one from the Crystallography Open Database"}, "ground_state": {"method": "r²SCAN+rVV10", "program": "our DFT code", "energy_above_hull_meV_per_atom": 190, "magnetic_order": "none"}, "notes_on_the_results": {"notes": ["The remaining notes are on the crystal's structure and ground state.", "Its volume ends 5% smaller than in the measured structure from which it began. The calculation leaves out thermal and zero-point expansion."]}, "run_times": {"this_property": ["Our DFT code, r²SCAN+rVV10 single point with Bader charges (70 atoms, 60 k-points): 53 s on 16 vCPUs (Intel Xeon)."]}}